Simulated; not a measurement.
{"subject": "a clean grain boundary", "material": "Cu (fcc)", "boundary": "Σ11 (995)/(-3 -3 13)[1-10] asymmetric tilt boundary", "method": "Plane-wave PAW DFT in our DFT code, at 0 K, without vibrations or spin–orbit coupling. The cell is a periodic bicrystal of 108 atoms, with two equivalent boundaries about 14 Å apart. r²SCAN relaxed its atoms (to 0.01 eV/Å, from a shaken start in place of the program's test for saddles) and its third vector, with the other two held at r²SCAN's bulk lattice. The boundary's energy is the bicrystal's excess over the perfect crystal, on the same k-points in the plane. The work of separation is the energy to part one boundary into two faces in the same repeat, so it has no plastic work and no larger reconstruction. The faces are as the cut leaves them, and may keep part of the boundary. r²SCAN relaxed the faces on a coarser mesh, and their energy is on the bicrystal's. The values in PBEsol and RPBE are single points on r²SCAN's structures, scaled evenly to each method's own bulk volume. The bicrystal's mesh has 80 k-points, a Gaussian smearing of 0.15 eV is extrapolated to none, and the smooth cutoff's middle is 450 eV in r²SCAN, 450 eV in PBEsol and 450 eV in RPBE. The search for lower electronic states was on for these energies.", "search": "Potentials only proposed the structures. 7,526 trials, many with annealing, varied the grains' slide and the boundary's number of atoms, in repeats of up to 2 coincidence cells. Most ran on the learned potential NEP89, and the learned potential PET-MAD ranked the best. The first two searches, which were independent, did not end on the same energy. r²SCAN relaxed 3 candidates, and this is the lowest that ended soundly, or the simplest within 0.003 J/m² plus 0.7% of it. The cut is the weakest that the potential found among 93 flat and wavy ones, with the two weakest compared in r²SCAN.", "lab_check": "This sort missed its lab check, of clean boundaries in metals. The median of three of our higher-energy boundaries stood for a polycrystal. The energies were measured hot, and ours are at 0 K. Works of separation are unchecked.", "our_tests": "These are of samples from all our crystals. Of 62 boundaries searched again, about three times as long and from other seeds, 4 fell by 3 to 5% in energy and no other by over 1%. In 30, grains 1.7 times as thick changed the energy by 1.3% on average (at most 6.5%), and the excess volume by 0.03 Å (10% of its mean). Relaxing 13 again, with no symmetry and the program's own tolerances and test for saddles, left 12 within 0.5%, while one grain of the other transformed. On six, VASP's r²SCAN was within 3% of our DFT code's in the work of separation, and in the energy within 4%, or 0.003 J/m² for a twin of 0.02.", "doubts": ["Some of these results are doubtful; see the notes after them."], "geometry": {"disorientation_deg": 50.5, "lower_grain's_directions": {"x": "[1-10]", "y": "[5 5 -18]"}, "r²SCAN_lattice_constants_A": [3.576, 3.576, 3.576], "in_series": ["the misorientation of the (113) twin, on other planes through [1-10], at 43.3° (the plane's inclination to (113))"]}, "boundary_energy_J_m2": {"r²SCAN": 0.689, "PBEsol": 0.712, "RPBE": 0.559}, "work_of_separation_J_m2": {"r²SCAN": 3.0, "PBEsol": 3.16, "RPBE": 2.11}, "agreement": "The methods agree on the sign of the boundary's energy, and span 22% of r²SCAN's value. The methods agree on the sign of the work of separation, and span 35% of r²SCAN's value.", "r²SCAN_form": {"about": "A bond joins atoms within 3.05 Å. An atom is disturbed if its nearest shells, of twelve or more atoms, lie, as a root mean square, over a tenth of the shortest bond from their places in either grain. A hole's radius is the distance from its middle to the nearest nucleus. Counts are for one boundary.", "excess_volume_A3_per_A2": 0.11, "repeat_in_coincidence_cells": 1, "repeat's_area_A2": 43.7, "the_boundary's_plane_is": "no mirror or glide plane", "disturbed_atoms_per_nm2": 52.6, "net_bonds_missing_per_nm2": 6.9, "bonds_cut_in_separation_per_nm2": 59.5, "shortest_distances_A": {"bicrystal": {"Cu–Cu": 2.32}, "bulk": {"Cu–Cu": 2.53}}, "roomiest_hole's_radius_A": {"bicrystal": 1.99, "bulk": 1.79}}, "r²SCAN_sites": {"about": "The 12 most disturbed of the boundary's unlike sites, and then the bulk's.", "columns": ["element", "height_over_the_boundary_A", "in_each_repeat", "bonds", "shortest_bond_A", "mean_bond_A", "voronoi_volume_A3", "bader_charge_e"], "rows": [["Cu", -1.43, 1, 11, 2.38, 2.49, 11.3, -0.04], ["Cu", -0.41, 1, 12, 2.48, 2.6, 12.5, 0.03], ["Cu", 0.04, 1, 12, 2.42, 2.6, 12.3, 0.03], ["Cu", 0.9, 1, 12, 2.53, 2.57, 12.2, 0.02], ["Cu", 0.13, 1, 12, 2.42, 2.55, 11.7, -0.01], ["Cu", -1.3, 1, 12, 2.44, 2.52, 11.2, -0.02], ["Cu", -0.7, 1, 11, 2.4, 2.5, 11.5, -0.01], ["Cu", -0.94, 1, 11, 2.32, 2.54, 12.0, 0.02], ["Cu", 0.5, 1, 12, 2.4, 2.5, 10.9, -0.02], ["Cu", 0.72, 1, 12, 2.42, 2.57, 11.9, 0.02], ["Cu", -2.91, 1, 11, 2.32, 2.52, 11.7, -0.01], ["Cu", 1.67, 1, 11, 2.4, 2.51, 11.7, 0.0], ["Cu", "bulk", null, 12, 2.53, 2.53, 11.4, 0.0]]}, "r²SCAN_other_forms": [{"repeat_in_coincidence_cells": 1, "boundary_energy_J_m2": 0.684, "excess_volume_A3_per_A2": 0.12}, {"repeat_in_coincidence_cells": 1, "boundary_energy_J_m2": 0.694, "excess_volume_A3_per_A2": 0.14}], "r²SCAN_structure": {"about": "The relaxed bicrystal, in Cartesian Å. One boundary lies at z = 14.23, and the other at about 0.", "cell": [[2.528, 0.0, 0.0], [-1.264, 17.287, 0.0], [1.264, -1.085, 28.458]], "atoms": ["Cu 0.63 16.01 0.14", "Cu 1.90 4.95 0.22", "Cu 0.63 7.31 0.67", "Cu 0.63 0.70 0.96", "Cu 0.63 9.95 1.20", "Cu 1.90 2.71 1.56", "Cu 0.63 12.37 1.69", "Cu -0.63 14.52 1.86", "Cu 0.63 4.66 2.30", "Cu 0.63 16.59 2.63", "Cu 1.90 6.68 2.71", "Cu 0.63 8.72 3.17", "Cu 0.63 1.39 3.34", "Cu -0.63 10.95 3.37", "Cu 0.63 13.25 3.90", "Cu 1.90 3.43 4.05", "Cu -0.63 15.36 4.41", "Cu 0.63 5.53 4.61", "Cu 1.90 7.64 5.04", "Cu 1.90 0.15 5.10", "Cu 0.63 9.85 5.33", "Cu -0.63 12.02 5.70", "Cu 0.63 2.21 5.82", "Cu 0.63 14.17 6.25", "Cu 1.90 4.32 6.43", "Cu -0.63 16.26 6.89", "Cu 0.63 6.46 6.91", "Cu 1.90 8.64 7.24", "Cu 0.63 10.83 7.58", "Cu 1.90 1.03 7.60", "Cu 1.90 12.97 8.06", "Cu 0.63 3.12 8.24", "Cu 0.63 15.08 8.67", "Cu 1.90 5.27 8.79", "Cu 0.63 7.44 9.16", "Cu 0.63 -0.15 9.39", "Cu 1.90 9.65 9.45", "Cu 0.63 11.76 9.88", "Cu 1.90 1.93 10.08", "Cu 1.90 13.86 10.44", "Cu 0.63 4.04 10.59", "Cu 1.90 6.33 11.12", "Cu 0.63 15.89 11.15", "Cu 0.63 8.57 11.32", "Cu 1.90 10.61 11.78", "Cu 0.63 0.70 11.86", "Cu 0.63 12.63 12.19", "Cu 1.90 2.76 12.63", "Cu 0.63 4.92 12.80", "Cu 1.90 14.58 12.93", "Cu 0.63 7.34 13.29", "Cu 0.63 16.59 13.53", "Cu 0.63 9.98 13.82", "Cu 1.90 12.34 14.27", "Cu 0.63 1.28 14.35", "Cu 1.90 5.74 14.73", "Cu 0.63 3.63 14.95", "Cu 0.63 14.53 15.12", "Cu 1.90 8.25 15.23", "Cu 1.90 -0.33 15.90", "Cu 1.90 10.60 15.95", "Cu 1.90 2.06 16.48", "Cu 0.63 6.55 16.61", "Cu 1.90 12.95 16.65", "Cu 1.90 4.47 17.11", "Cu 1.90 15.31 17.27", "Cu 0.63 8.94 17.32", "Cu 3.16 0.42 17.96", "Cu 0.63 11.30 18.04", "Cu 1.90 7.18 18.55", "Cu 0.63 2.82 18.58", "Cu 0.63 13.67 18.74", "Cu 0.63 5.20 19.28", "Cu 0.63 16.04 19.38", "Cu 1.90 9.62 19.41", "Cu 1.90 1.14 20.03", "Cu 1.90 11.99 20.15", "Cu 0.63 7.80 20.50", "Cu 1.90 3.53 20.69", "Cu 1.90 14.36 20.83", "Cu 1.90 5.90 21.43", "Cu 3.16 -0.54 21.47", "Cu 0.63 10.30 21.52", "Cu 3.16 1.84 22.12", "Cu 0.63 12.68 22.26", "Cu 1.90 8.40 22.45", "Cu 3.16 4.21 22.80", "Cu 0.63 15.06 22.91", "Cu 0.63 6.58 23.54", "Cu 1.90 0.17 23.57", "Cu 1.90 11.00 23.67", "Cu 1.90 2.54 24.21", "Cu 1.90 13.38 24.37", "Cu 0.63 9.02 24.40", "Cu 1.90 4.90 24.90", "Cu 1.90 15.78 24.99", "Cu 1.90 7.26 25.63", "Cu 3.16 0.89 25.67", "Cu 0.63 11.73 25.84", "Cu 3.16 3.25 26.30", "Cu 1.90 9.65 26.34", "Cu 0.63 14.14 26.47", "Cu 3.16 5.60 27.00", "Cu 1.90 -0.75 27.05", "Cu 0.63 7.95 27.72", "Cu 1.90 1.67 27.82", "Cu 1.90 12.58 28.00", "Cu 0.63 10.46 28.21"]}, "notes_on_the_results": {"doubts": ["With all its atoms free, the cleaved cell's thin grains or its second boundary changed, and r²SCAN's work of separation was 2.85 J/m². So the half of it around that boundary was held, which can leave the work a few per cent high.", "On the final mesh the cleaved cell has a force of 0.5 eV/Å left, counting its held atoms.", "The grains are distorted even in their middles (an atom's neighbours lie up to 0.26 Å from their places), so the two boundaries interact. ", "Its other forms may differ from it only in their grains' thickness."]}, "run_times": ["search for the boundary's low forms, on the learned potential NEP89 (in LAMMPS) and the learned potential PET-MAD, 6 runs: 1,248 to 1,774 s each on 16 vCPUs (AMD EPYC, Intel Xeon).", "r²SCAN relaxation of the bulk, in our DFT code (1 atoms): 13 s on 16 vCPUs (AMD EPYC).", "r²SCAN relaxation of one form of the boundary, with single points of it and of the perfect crystal, in our DFT code, 3 runs (103 to 108 atoms): 471 to 720 s each on 16 vCPUs (AMD EPYC).", "r²SCAN single points of the bicrystal and the perfect crystal, in our DFT code, 3 runs (52 to 108 atoms): 1,688 to 3,883 s each on 32 vCPUs (AMD EPYC, Intel Xeon).", "search for the weakest cut, on the learned potential PET-MAD, 2 runs (108 atoms): 117 to 199 s each on 16 vCPUs (AMD EPYC).", "r²SCAN relaxation and single point of the cleaved cell, in our DFT code, 4 runs (108 atoms): 1,901 to 2,464 s each on 32 vCPUs (AMD EPYC, Intel Xeon).", "PBEsol relaxation of the bulk, in our DFT code (1 atoms): 12 s on 16 vCPUs (AMD EPYC).", "PBEsol single points of the bicrystal and the perfect crystal, in our DFT code, in which at least one calculation stopped for want of memory: 463 s on 16 vCPUs (AMD EPYC).", "PBEsol single points of the bicrystal and the perfect crystal, in our DFT code (108 atoms): 1,837 s on 32 vCPUs (AMD EPYC).", "PBEsol single point of the cleaved cell, in our DFT code (108 atoms): 1,022 s on 32 vCPUs (AMD EPYC).", "RPBE relaxation of the bulk, in our DFT code (1 atoms): 13 s on 16 vCPUs (AMD EPYC).", "RPBE single points of the bicrystal and the perfect crystal, in our DFT code, in which at least one calculation stopped for want of memory: 517 s on 16 vCPUs (AMD EPYC).", "RPBE single points of the bicrystal and the perfect crystal, in our DFT code (108 atoms): 2,235 s on 32 vCPUs (AMD EPYC).", "RPBE single point of the cleaved cell, in our DFT code (108 atoms): 920 s on 32 vCPUs (Intel Xeon)."]}